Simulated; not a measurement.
{"material": "amorphous SiO₂/largely crystalline HfO₂ with an oxide layer of 75% Eu and 25% Pr", "family": "dipole layers between amorphous silica and largely crystalline hafnia", "design": {"dopant": "Eu", "codopant": "Pr", "share": 25}, "added_cations_1e14_per_cm2": {"Eu": 5.44, "Pr": 1.81}, "method": "Learned potentials made this structure. NEP89 quenched the two films, and PET-MAD relaxed them, and then, with every mass set to 25 u, melted the middle of the stack at 5000 K, held it at 3200 K for 4.5 ps, cooled it to 1400 K in 9 ps and then to 100 K, and relaxed it. r²SCAN in VASP at 420 eV (PAW, Γ point, dipole correction) then relaxed it for up to 12 steps, towards 0.12 eV/Å. Atoms tagged 0 stayed where the potentials put them, and those tagged 2 moved as one body. A threshold shift is the vacuum step of a blank, which is the same stack with a layer of HfO₂, less this stack's. The learned potential is poor for open 4f shells, so it melted Y in place of Eu, and only the DFT relaxation tells the two apart. There Eu is trivalent, with its 4f electrons held in the core, so their levels are left out of the gap. The learned potential is poor for open 4f shells, so it melted La in place of Pr, and only the DFT relaxation tells the two apart. There Pr is trivalent, with its 4f electrons held in the core, so their levels are left out of the gap. Our DFT code has no PAW file of Eu, Gd or Yb with 4f in the core, so VASP calculated these cells. The undoped ones are our DFT code's.", "check_against_measurements": "This method missed its check: for six elements, differences between mean shifts were 0.32 V off, where 0.25 was allowed and predicting no change gives 0.44. That supports a large change's direction, and not its size. The other quantities are unchecked. No measured shift was compared for Eu. No measured shift was compared for Pr.", "limits": "There is no silicon channel, gate metal or fixed charge, and the layer was put at the interface by hand. The potentials have no explicit long-range electrostatics. PET-MAD's energies favour large dipoles more than r²SCAN's do, so it probably exaggerates differences between layers. The slab's free faces can set its gap. The melt's height is fixed by an assumed volume for each oxide, which the added thickness mostly repeats.", "note": "This is one small glass. Its step scatters from glass to glass by 0.6 to 1.2 V, depending on the layer, so only the mean of many is a prediction. A state's shares are of its weight inside VASP's PAW spheres, and another division would give other shares.", "caution": "Some of these results are doubtful; see the notes after them.", "zero_of_the_shifts": "The blank only adds HfO₂ to HfO₂, which should shift nothing, yet its vacuum step lies 0.26 ± 0.05 V from that of the stack with no layer, for an unknown cause. So the zero of these shifts is unsure by about that much, and those from the blank were mostly more negative than the measured ones.", "threshold_shift_of_all_cells_V": {"mean": -0.383, "standard_error": 0.066, "cells": 128, "mean_from_the_stack_with_no_layer": -0.118}, "r2SCAN": {"vacuum_step_hafnia_less_silica_eV": -0.611, "slab_gap_eV": 4.091, "highest_filled_state_shares": {"O": 0.96, "Si": 0.0, "Hf": 0.0, "Eu": 0.02, "Pr": 0.01}, "lowest_empty_state_shares": {"O": 0.18, "Si": 0.02, "Hf": 0.22, "Eu": 0.57, "Pr": 0.01}, "threshold_shift_V": -0.882, "largest_force_left_eV_per_angstrom": 0.211, "dopants": {"Eu": {"effective_coordination_number": 5.4, "oxygen_bond_angstrom": 2.314, "share_of_its_oxygens_on_Si": 0.59, "share_of_its_oxygens_on_Hf": 0.48}, "Pr": {"effective_coordination_number": 4.64, "oxygen_bond_angstrom": 2.368, "share_of_its_oxygens_on_Si": 0.6, "share_of_its_oxygens_on_Hf": 0.5}}, "Si_O_Si_bridges": 38, "oxygens_on_one_Si": 20, "O_O_bonds": 0}, "HSE06_on_that_structure": {"slab_gap_eV": 5.183}, "structure_from_the_learned_potentials": {"cell_angstrom": [10.5, 10.5, 29.0], "elements": "O Si Si O O Si Si O O Si O O Si O O O O O Si O O O O O O O O O Si O O Si O O O Si Si O O O Si O O O Si O O Si O O Si Si Si O Si O O O O Si O O Si Si Si O Si Si O O O O Hf Hf O Hf Hf O O O Hf Hf O O O O O O O O O O Hf O O O Hf Hf Hf O O O O O O Hf O Hf O O O O O O O O O Hf Hf Hf O O O Hf O O O Hf O O Hf Hf Hf O O Hf O O Hf O O Hf O Hf O O Eu Eu Eu O O O Eu O O O Eu O Pr O O Eu Pr O", "tags": "10001011111010010011000010101010111011110000100001011100011010100010011012111211221212221212222112122111222112121122222121111112121121222211112211111111111111111111", "positions_angstrom": [[0.109, 10.487, 10.025], [2.773, 7.508, 6.069], [5.548, 6.995, 6.873], [3.584, 1.217, 7.814], [1.566, 9.168, 15.229], [3.217, 6.475, 8.579], [10.473, 4.836, 10.526], [3.162, 3.078, 12.452], [4.155, 10.146, 10.035], [7.745, 8.546, 15.279], [8.114, 2.492, 9.398], [2.497, 7.604, 7.668], [5.001, 5.198, 14.53], [8.548, 8.969, 5.911], [0.393, 4.509, 6.647], [10.049, 0.421, 15.951], [6.854, 7.806, 7.385], [10.115, 5.268, 9.01], [3.916, 1.109, 9.381], [2.657, 1.752, 10.25], [9.142, 8.653, 8.481], [6.147, 5.694, 6.111], [2.276, 0.732, 5.681], [8.913, 0.657, 7.448], [1.213, 3.792, 10.67], [10.33, 0.14, 5.304], [3.966, 4.182, 15.297], [8.212, 4.478, 7.355], [1.058, 0.242, 15.36], [4.796, 1.503, 5.531], [9.121, 4.206, 11.173], [2.027, 4.667, 6.601], [2.854, 6.733, 10.149], [8.748, 0.141, 12.269], [5.195, 2.051, 9.791], [0.05, 9.358, 8.901], [5.324, 3.668, 9.528], [7.447, 8.49, 11.221], [6.603, 8.217, 16.483], [1.678, 8.42, 11.975], [6.69, 4.342, 6.812], [7.545, 0.778, 5.187], [4.416, 7.71, 5.916], [2.776, 3.269, 6.191], [7.584, 10.086, 11.29], [5.593, 3.934, 7.954], [2.401, 5.958, 5.633], [9.656, 5.201, 7.463], [9.346, 6.672, 6.852], [7.355, 2.49, 12.179], [8.824, 0.057, 5.916], [2.731, 3.288, 10.932], [1.453, 7.353, 10.768], [0.775, 8.058, 9.535], [1.202, 10.078, 6.009], [2.55, 5.073, 8.089], [4.798, 6.534, 8.233], [0.495, 6.149, 11.329], [3.89, 4.16, 10.126], [6.364, 1.635, 5.944], [6.546, 4.274, 10.423], [6.475, 1.238, 7.527], [7.823, 3.25, 10.847], [3.366, 1.736, 6.298], [7.773, 1.135, 8.51], [0.888, 9.844, 7.599], [4.604, 9.842, 11.621], [8.456, 7.984, 7.177], [6.737, 3.186, 5.699], [3.506, 0.059, 12.595], [7.524, 0.094, 9.722], [1.851, 8.677, 5.415], [4.794, 3.42, 19.586], [4.593, 2.095, 23.387], [5.697, 4.391, 13.329], [0.504, 7.4, 16.089], [0.878, 8.325, 19.62], [2.842, 0.947, 23.811], [4.417, 7.304, 18.059], [1.78, 6.549, 14.776], [2.84, 10.012, 22.283], [6.345, 10.011, 22.282], [2.905, 4.616, 20.108], [4.592, 3.348, 21.805], [4.338, 10.04, 18.035], [6.345, 8.638, 23.752], [9.843, 8.637, 23.763], [8.104, 8.6, 21.8], [5.215, 1.701, 15.288], [2.84, 6.199, 23.812], [6.188, 9.616, 20.191], [4.593, 0.623, 21.996], [9.84, 4.757, 22.288], [8.092, 5.876, 21.992], [6.344, 0.946, 23.81], [2.798, 9.886, 20.118], [8.028, 8.88, 19.676], [4.592, 7.346, 23.384], [6.151, 6.513, 17.429], [1.084, 8.6, 21.8], [8.095, 3.35, 21.803], [1.311, 7.064, 17.899], [9.877, 2.989, 17.978], [5.75, 2.26, 18.156], [1.092, 0.627, 21.995], [2.839, 4.759, 22.29], [4.591, 5.873, 21.997], [2.92, 5.918, 18.521], [9.492, 7.311, 19.553], [6.344, 3.388, 23.758], [3.249, 2.269, 19.13], [8.094, 0.626, 21.992], [2.73, 7.353, 19.959], [10.232, 5.534, 16.105], [1.091, 3.348, 21.808], [2.838, 8.639, 23.752], [6.342, 6.198, 23.81], [8.094, 2.093, 23.385], [6.342, 4.76, 22.287], [8.243, 5.578, 19.664], [4.593, 8.598, 21.8], [7.8, 5.183, 17.762], [4.736, 4.748, 18.007], [5.619, 3.272, 16.442], [0.797, 0.784, 13.814], [0.935, 1.495, 19.313], [1.793, 4.368, 17.746], [8.094, 7.346, 23.383], [7.415, 7.635, 14.016], [9.838, 3.385, 23.761], [1.063, 3.431, 19.414], [2.566, 0.568, 18.338], [1.089, 7.346, 23.384], [6.457, 4.618, 20.188], [9.839, 6.194, 23.812], [9.843, 10.008, 22.285], [9.842, 0.942, 23.813], [1.09, 5.874, 21.996], [4.387, 8.712, 19.639], [7.891, 10.2, 18.177], [6.914, 7.187, 19.218], [9.04, 3.949, 16.513], [2.842, 3.388, 23.763], [1.091, 2.093, 23.39], [4.55, 6.656, 14.092], [1.009, 9.64, 18.113], [1.306, 0.194, 11.766], [5.195, 2.214, 13.09], [9.821, 0.7, 18.12], [7.511, 2.73, 15.987], [7.491, 10.166, 15.11], [9.997, 3.141, 14.926], [8.892, 1.264, 14.171], [2.06, 1.072, 16.368], [9.961, 4.625, 20.129], [6.036, 0.111, 11.919], [6.166, 0.171, 16.901], [9.819, 9.808, 20.138], [6.461, 6.815, 12.209], [4.607, 8.294, 12.017], [9.212, 8.203, 15.894], [2.98, 8.117, 13.741], [1.556, 4.185, 15.223], [6.138, 5.29, 15.753]]}, "structure_after_r2SCAN": {"cell_angstrom": [10.5, 10.5, 29.0], "elements": "O Si Si O O Si Si O O Si O O Si O O O O O Si O O O O O O O O O Si O O Si O O O Si Si O O O Si O O O Si O O Si O O Si Si Si O Si O O O O Si O O Si Si Si O Si Si O O O O Hf Hf O Hf Hf O O O Hf Hf O O O O O O O O O O Hf O O O Hf Hf Hf O O O O O O Hf O Hf O O O O O O O O O Hf Hf Hf O O O Hf O O O Hf O O Hf Hf Hf O O Hf O O Hf O O Hf O Hf O O Eu Eu Eu O O O Eu O O O Eu O Pr O O Eu Pr O", "tags": "10001011111010010011000010101010111011110000100001011100011010100010011012111211221212221212222112122111222112121122222121111112121121222211112211111111111111111111", "positions_angstrom": [[0.079, 10.559, 9.926], [2.773, 7.508, 6.069], [5.548, 6.995, 6.873], [3.584, 1.217, 7.814], [1.546, 9.058, 15.014], [3.217, 6.475, 8.579], [10.479, 4.812, 10.506], [2.989, 3.074, 12.467], [4.189, 10.101, 9.938], [7.802, 8.327, 14.95], [8.157, 2.479, 9.363], [2.497, 7.604, 7.668], [5.106, 5.007, 14.241], [8.548, 8.969, 5.911], [0.393, 4.509, 6.647], [10.034, 0.294, 15.7], [6.854, 7.806, 7.385], [10.115, 5.268, 9.01], [3.963, 1.091, 9.357], [2.718, 1.736, 10.234], [9.142, 8.653, 8.481], [6.147, 5.694, 6.111], [2.276, 0.732, 5.681], [8.913, 0.657, 7.448], [1.208, 3.758, 10.554], [10.33, 0.14, 5.304], [4.101, 3.955, 14.99], [8.212, 4.478, 7.355], [1.045, 0.129, 15.138], [4.796, 1.503, 5.531], [9.143, 4.173, 11.166], [2.027, 4.667, 6.601], [2.847, 6.691, 10.141], [8.859, -0.096, 12.062], [5.24, 2.028, 9.803], [0.05, 9.358, 8.901], [5.346, 3.647, 9.528], [7.478, 8.32, 10.946], [6.63, 7.967, 16.117], [1.753, 8.364, 11.967], [6.69, 4.342, 6.812], [7.545, 0.778, 5.187], [4.416, 7.71, 5.916], [2.776, 3.269, 6.191], [7.646, 9.895, 11.136], [5.593, 3.934, 7.954], [2.401, 5.958, 5.633], [9.656, 5.201, 7.463], [9.346, 6.672, 6.852], [7.444, 2.354, 12.097], [8.824, 0.057, 5.916], [2.706, 3.274, 10.911], [1.464, 7.316, 10.777], [0.787, 8.089, 9.579], [1.202, 10.078, 6.009], [2.55, 5.073, 8.089], [4.798, 6.534, 8.233], [0.508, 6.111, 11.324], [3.918, 4.125, 10.154], [6.364, 1.635, 5.944], [6.607, 4.249, 10.373], [6.475, 1.238, 7.527], [7.866, 3.204, 10.815], [3.366, 1.736, 6.298], [7.773, 1.135, 8.51], [0.888, 9.844, 7.599], [4.7, 9.74, 11.492], [8.456, 7.984, 7.177], [6.737, 3.186, 5.699], [3.662, 0.014, 12.493], [7.501, 0.046, 9.637], [1.851, 8.677, 5.415], [4.841, 3.268, 19.239], [4.639, 1.91, 22.99], [5.712, 4.281, 12.95], [0.546, 7.249, 15.791], [0.921, 8.159, 19.26], [2.888, 0.762, 23.414], [4.493, 7.129, 17.703], [1.929, 6.408, 14.581], [2.886, 9.828, 21.887], [6.391, 9.826, 21.885], [2.953, 4.47, 19.721], [4.639, 3.163, 21.408], [4.306, 9.834, 17.66], [6.391, 8.453, 23.355], [9.889, 8.452, 23.366], [8.15, 8.415, 21.404], [5.272, 1.516, 15.076], [2.887, 6.014, 23.416], [6.227, 9.422, 19.794], [4.639, 0.438, 21.599], [9.886, 4.572, 21.891], [8.138, 5.691, 21.596], [6.39, 0.761, 23.413], [2.851, 9.728, 19.764], [8.08, 8.66, 19.316], [4.638, 7.161, 22.987], [6.216, 6.292, 17.095], [1.131, 8.415, 21.404], [8.141, 3.165, 21.406], [1.355, 6.914, 17.579], [10.026, 2.91, 17.581], [5.879, 2.108, 17.901], [1.138, 0.442, 21.598], [2.885, 4.574, 21.894], [4.637, 5.688, 21.6], [2.989, 5.779, 18.147], [9.555, 7.125, 19.185], [6.39, 3.203, 23.361], [3.315, 2.159, 18.658], [8.141, 0.442, 21.595], [2.792, 7.201, 19.588], [10.288, 5.406, 15.748], [1.138, 3.163, 21.411], [2.884, 8.454, 23.355], [6.388, 6.013, 23.414], [8.141, 1.908, 22.989], [6.388, 4.575, 21.89], [8.306, 5.394, 19.304], [4.64, 8.413, 21.404], [7.868, 4.972, 17.42], [4.82, 4.586, 17.651], [5.74, 3.095, 16.188], [0.836, 0.735, 13.628], [1.02, 1.382, 19.032], [1.906, 4.253, 17.329], [8.14, 7.161, 22.986], [7.56, 7.374, 13.696], [9.884, 3.2, 23.365], [1.138, 3.307, 19.008], [2.59, 0.418, 18.03], [1.135, 7.162, 22.988], [6.498, 4.457, 19.812], [9.885, 6.009, 23.416], [9.889, 9.823, 21.889], [9.888, 0.758, 23.416], [1.136, 5.689, 21.6], [4.419, 8.54, 19.262], [7.949, 9.947, 17.832], [6.99, 6.982, 18.842], [9.134, 3.835, 16.131], [2.888, 3.203, 23.366], [1.138, 1.908, 22.993], [4.685, 6.497, 13.892], [1.044, 9.508, 17.799], [1.373, 0.132, 11.643], [5.147, 2.048, 12.915], [9.814, 0.611, 17.861], [7.611, 2.547, 15.673], [7.486, 9.929, 14.76], [10.077, 3.047, 14.554], [8.843, 1.166, 13.907], [2.07, 0.97, 16.101], [10.021, 4.458, 19.751], [6.14, -0.051, 11.806], [6.197, -0.052, 16.602], [9.857, 9.615, 19.783], [6.43, 6.657, 11.959], [4.651, 8.185, 11.832], [9.256, 8.04, 15.612], [3.152, 8.058, 13.697], [1.668, 4.037, 14.892], [6.278, 5.053, 15.426]]}, "notes_on_the_results": {"known_limit": "Where our DFT code holds a lanthanide's 4f shell in the core, it uses pslibrary's PAW files with an added f projector. That projector was set by agreement with VASP, so a repeat in VASP isn't wholly independent. "}, "run_times": ["melt and quench of 2 cells with the learned potential PET-MAD, 64 runs (164 atoms): 2,054 to 5,279 s each on 4 vCPUs (AMD EPYC, Intel Xeon).", "r²SCAN relaxation in VASP, 128 runs (164 atoms): 1,186 to 5,922 s each on 16 vCPUs (AMD EPYC, Intel Xeon).", "HSE06 single point in VASP, 4 runs (164 atoms): 1,214 to 2,394 s each on 16 vCPUs (AMD EPYC)."]}